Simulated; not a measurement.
{"formula": "Ba3Pt2Au3", "space_group": "Cmcm", "property": "Bader charges", "method": {"name": "r²SCAN, with Bader's analysis of the density", "program": "our DFT code", "known_error": "In our tests on over 100 crystals, our DFT code's and VASP's mean charges of an element differed by 0.01 e in the median, and by about 0.3 e at most, in perchlorates, where our DFT code's match a calculation with all the electrons."}, "notes": ["Sites are numbered by element in the order of the structure's list, and are given only where an element's atoms differ by 0.05 e or more.", "A Bader charge is not an oxidation state: in a salt it's usually smaller, and in an alloy it also counts how the atoms share the space.", "Our own script averages the atoms' charges, and gives any maximum of the density on a bond between two like atoms of a non-metal or metalloid to those atoms.", "Electrons between the atoms, as in an electride, count as an atom's unless the density has a maximum there.", "The values leave out spin–orbit coupling."], "structure": {"cell": {"a": 4.619, "b": 11.734, "c": 17.065}, "sites": [["Ba", "4c", 0, 0.0925, 0.25], ["Ba", "8f", 0, 0.3684, 0.0876], ["Pt", "8f", 0, 0.3353, 0.6186], ["Au", "4c", 0, 0.8044, 0.25], ["Au", "8f", 0, 0.0833, 0.056]], "relaxed_in": "r²SCAN", "starting_structure": "a calculated one from the Alexandria database"}, "values": {"mean_charges_e": {"Ba": 1.35, "Pt": -0.94, "Au": -0.73}, "charges_of_unlike_sites_e": {"Au1": -0.91, "Au2": -0.63}, "mean_basin_volumes_Å3": {"Ba": 27.0, "Pt": 29.5, "Au": 30.3}}, "ground_state": {"method": "r²SCAN", "program": "our DFT code", "energy_above_hull_meV_per_atom": 57, "magnetic_order": "none"}, "run_times": {"this_property": ["Our DFT code, r²SCAN single point with Bader charges (16 atoms, 216 k-points): 47 s on 16 vCPUs (Intel Xeon)."]}}